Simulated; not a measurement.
{"formula": "Sr6Ga2Bi", "space_group": "Immm", "property": "orbital make-up of the electronic states", "method": {"name": "r²SCAN, with Löwdin's projections of the states", "program": "our DFT code", "known_error": "In our tests on 61 crystals, our DFT code and VASP agreed within 0.05 eV on a centre and 1 point on a share nine times in ten, but another choice of orbitals often changes a share by 10 to 60% of itself, and typically moves a centre by 0.1 eV, or by 0.3 for an early metal's d and 0.7 for a metal's p."}, "notes": ["Our DFT code projects the states on free atoms' orbitals, made orthogonal by Löwdin's method, and our own script averages over energy, so counts and shares are approximate.", "A shell's centre is the mean energy of the middle 80% of its filled states, over all its element's atoms, and its marks are the means around their 10% and 90% points. Its count includes its share of the bonds, so a formally empty shell has one too.", "Energies are from the Fermi level, and states are counted down to −17 eV. A shell may have gaps between its marks, so its centre is a mean and needn't be a level. Weight in a distant band can pull a mark far out, and the centre too.", "Densities of states are of both spins, and are converged to about 5%, except beside narrow peaks and in dips. Those at the Fermi level are averaged over about 0.1 eV, so beside a steep edge they take in its tail.", "The rest of the states lies in shells that aren't named, such as most elements' outer s, or in no orbital, as between the atoms. Most metals' empty p shells aren't projected on, so their neighbours' counts and shares take in part of that weight.", "The empty d shell of Sr is projected on for the shares, and not for the counts.", "The d shell of Sr is wide enough to take in part of the neighbours' states, so its weight at the Fermi level can be too high.", "These states are calculated without spin–orbit coupling, which would split Bi 6p."], "caution": "The crystal's structure or ground state is in some doubt; see the notes after the results.", "structure": {"cell": {"a": 10.54, "b": 11.092, "c": 11.824}, "sites": [["Sr", "8l", 0, 0.2996, 0.2364], ["Sr", "8m", 0.1857, 0, 0.1665], ["Sr", "8n", 0.275, 0.3186, 0], ["Ga", "4g", 0, 0.1518, 0], ["Ga", "4i", 0, 0, 0.3925], ["Bi", "2b", 0, 0.5, 0.5], ["Bi", "2d", 0.5, 0, 0.5]], "relaxed_in": "r²SCAN", "starting_structure": "a calculated one from the Alexandria database"}, "values": {"filled_shells": {"Ga 4s": {"electrons_per_atom": 1.6, "centre_eV": -5.62, "lower_mark_eV": -7.0, "upper_mark_eV": -3.1}, "Ga 4p": {"electrons_per_atom": 3.3, "centre_eV": -1.02, "lower_mark_eV": -3.1, "upper_mark_eV": -0.2}, "Bi 6s": {"electrons_per_atom": 1.9, "centre_eV": -10.72, "lower_mark_eV": -10.8, "upper_mark_eV": -9.7}, "Bi 6p": {"electrons_per_atom": 4.8, "centre_eV": -2.21, "lower_mark_eV": -2.9, "upper_mark_eV": -1.1}}, "states_at_the_fermi_level_per_eV_per_atom": 0.48, "mean_states_per_eV_per_atom_in_ranges_from_the_fermi_level": {"−1.5 to 0 eV": 0.68, "−0.3 to 0 eV": 0.65, "0 to 0.3 eV": 0.52, "0 to 1.5 eV": 0.75}, "shares_at_the_fermi_level_percent": {"Sr 4d": 53, "Ga 4p": 30, "Bi 6p": 4, "Ga 4s": 1, "the rest": 11}, "states_at_the_fermi_level_per_eV_per_atom_of_its_element": {"Sr 4d": 0.38, "Ga 4s": 0.022, "Ga 4p": 0.64, "Bi 6s": 0.013, "Bi 6p": 0.19}}, "ground_state": {"method": "r²SCAN", "program": "our DFT code", "energy_above_hull_meV_per_atom": 62, "magnetic_order": "ferromagnetic", "kind_of_order_is_decided_in_this_method": false}, "notes_on_the_results": {"notes": ["Within 1.5 eV of the Fermi level the density of states, per eV and atom and averaged over about 0.1 eV, is highest (1.18) at the upper end of that range. Within 1.5 eV of the Fermi level it is lowest (0.48) at the Fermi level.", "The remaining notes are on the crystal's structure and ground state.", "The magnetic order is undecided, since the lowest states are too close to rank with confidence. DFT often gives a metal weak moments that the real one lacks, so this one's may not be real."]}, "run_times": {"this_property": ["Our DFT code, r²SCAN single point with density of states, 2 runs (18 atoms, 5×5×5 k-mesh, 9×9×9 k-mesh for the density of states, spin-polarised): 2.4 to 3.2 min each on 16 vCPUs (AMD EPYC).", "Of these, the runs added for the analysis of the shells (methods run: r²SCAN) used 39 vCPU-minutes.", "Of these, the runs added for the analysis of the Fermi level (methods run: r²SCAN) used 51 vCPU-minutes.", "A calculation may also rest on runs that weren't added for it."]}}